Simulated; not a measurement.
{"material": "amorphous Si₆₅Zn₃₅ oxide", "nominal_atomic_percent": {"O": 62.26, "Si": 24.53, "Zn": 13.21}, "how_its_cells_were_made": "The learned potential PET-MAD-S 1.6 cooled 6 melts of about 98 atoms (starting temperature 3700 to 4300 K) at 81 to 95 K/ps, with its pressure corrected to DFT's, to 45% of their starting temperature, and then to 300 K in a few ps. VASP, in r²SCAN+rVV10 without spin, then relaxed each glass's atoms and volume at 0 K. Springs kept the hot anions from pairing. So fast a quench leaves more disorder than a real glass has, and the composition may really crystallise or unmix.", "cell": "Number 5 of 6. One cell's values scatter about the glass's.", "atoms_in_the_cell": {"O": 61, "Si": 24, "Zn": 13}, "structure": {"method": "A learned potential's quench, last relaxed in r²SCAN+rVV10 by our DFT code.", "cubic_cell_side_angstrom": 11.026, "positions_angstrom": {"O": [[5.84, 8.78, 5.48], [4.16, 1.55, 1.33], [2.62, 5.18, 5.44], [6.63, 2.47, 1.21], [10.54, 10.3, 4.94], [0.17, 1.07, 6.98], [8.93, 2.06, 9.46], [3.04, 10.46, 6.6], [1.65, 7.39, 0.25], [1.64, 2.68, 0.62], [4.43, 4.55, 7.25], [9.86, 3.36, 7.02], [1.5, 9.84, 10.99], [3.99, 7.72, 4.19], [10.54, 5.99, 7.31], [5.68, 6.18, 5.73], [5.29, 4.7, 1.14], [7.67, 4.47, 2.4], [5.56, 1.04, 4.68], [8.7, 6.11, 5.31], [0.48, 5.1, 0.19], [9.18, 6.62, 1.9], [4.9, 3.21, 9.8], [6.71, 8.04, 7.95], [0.5, 0.59, 2.85], [5.28, 6.51, 10.27], [10.02, 3.23, 0.91], [1.58, 6.07, 8.99], [4.13, 7.06, 1.63], [0.74, 9.23, 8.28], [8.62, 0.48, 0.41], [10.61, 0.02, 9.81], [6.46, 7.1, 3.39], [2.34, 8.8, 2.34], [10.08, 1.85, 4.71], [8.55, 1.08, 6.6], [6.43, 10.56, 7.01], [6.63, 1.9, 8.18], [3.1, 5.22, 0.02], [8.43, 9.1, 6.14], [8.27, 9.12, 1.37], [8.86, 0.16, 3.01], [10.74, 7.84, 5.68], [3.97, 9.41, 8.93], [6.28, 3.53, 5.66], [2.03, 6.33, 3.14], [1.76, 3.72, 3.38], [10.82, 8.72, 1.61], [4.25, 1.06, 8.27], [5.8, 0.8, 10.41], [8.16, 10.72, 8.85], [3.76, 2.78, 5.43], [0.14, 5.38, 4.72], [8.03, 4.5, 10.28], [6.45, 10.99, 1.79], [0.36, 3.22, 9.46], [9.17, 8.47, 3.67], [5.32, 3.35, 3.33], [6.96, 4.87, 7.82], [2.0, 3.43, 7.32], [2.04, 0.25, 8.94]], "Si": [[5.91, 4.82, 6.59], [8.04, 10.69, 1.7], [1.69, 5.96, 10.58], [3.18, 3.97, 6.37], [5.53, 7.36, 4.63], [4.48, 5.96, 0.54], [0.92, 10.23, 9.55], [5.36, 1.79, 9.19], [1.63, 5.09, 4.13], [6.25, 3.81, 2.12], [5.25, 2.6, 4.78], [9.1, 0.53, 9.87], [9.38, 8.18, 2.09], [0.34, 3.47, 0.04], [9.94, 1.91, 6.34], [9.65, 8.9, 5.11], [5.64, 1.12, 0.98], [1.31, 8.71, 1.1], [3.13, 7.46, 2.86], [10.26, 0.52, 3.79], [3.44, 10.69, 8.19], [6.92, 8.99, 6.72], [10.22, 6.22, 5.72], [7.47, 0.61, 7.66]], "Zn": [[7.99, 6.0, 3.57], [0.47, 4.47, 7.93], [1.03, 10.46, 6.44], [3.51, 3.02, 0.25], [1.27, 1.96, 8.33], [6.21, 4.86, 9.62], [4.77, 10.68, 5.59], [8.52, 3.78, 8.39], [8.3, 2.72, 0.17], [5.25, 8.06, 9.11], [0.56, 7.39, 8.06], [1.35, 2.19, 2.51], [8.99, 5.08, 0.87]]}}, "density": {"method": "The volume that VASP's r²SCAN+rVV10 gave after the learned potential's quench.", "known_error": "It was 4% from the measured density (root mean square) in 45 oxide glasses and dense films.", "g_per_cm3": 3.1}, "thermal_conductivity": {"method": "Calculated by the harmonic theory of Allen and Feldman, in r²SCAN+rVV10 without spin, by our plane-wave PAW DFT code. That relaxed the cell's atoms again at its volume, to 0.003 eV/Å, and found its force constants by perturbation theory, at 500 eV and Γ. They were interpolated to 4×4×4 wavevectors, with the long-ranged forces of the Born charges. A mode's diffusivity sums its couplings to the others by the heat flux, and we gave that sum's delta function a Gaussian's standard deviation of 1.4 meV, which is four spacings of the lower half of the modes. The modes have Bose–Einstein statistics, and the structure is frozen at every temperature. Anharmonicity, the long free paths of sound waves, any electrons' heat and a film's interfaces are left out.", "known_error": "It usually reads low, and it failed its check on films. For about 55 bulk oxide glasses at room temperature, it gave a median 0.8 of the measured value, and 0.65 to 1.1 for eight in ten. About a quarter of those were measured as diffusivities, which we multiplied by our own heat capacities. For 19 oxide and nitride films the median was 0.8 too, but that range was 0.5 to 1.6, and it predicted the changes between one laboratory's films no better than assuming none. In–Zn and In–Ga–Zn oxides read 0.45 to 0.75, and no oxide of Hf or Zr could be checked. Other temperatures are nearly unchecked, and the cold values can be much lower still, as Si₃N₄'s was at 100 K.", "at_300_k_w_per_m_k": 0.7, "along_x_y_and_z_at_300_k_w_per_m_k": [0.736, 0.662, 0.702], "by_temperature_w_per_m_k": {"100 K": 0.381, "150 K": 0.506, "200 K": 0.592, "250 K": 0.654, "300 K": 0.7, "400 K": 0.763, "500 K": 0.803, "600 K": 0.829}}, "dielectric_response": {"method": "Perturbation theory in r²SCAN+rVV10 by our DFT code, on a shifted 2×2×2 mesh, with the ions' part from the harmonic modes at Γ. One soft mode can dominate that part in a cell.", "known_error": "These weren't themselves checked against measurements. In 356 oxide cells both constants were a median 2% above those of a method in VASP, whose static constant erred by about 25% against measured oxides. That one was 1.6 to 1.8 times too high for five of nine films with much La or Zr, and only 0.4 to 0.6 of the four highest measured constants, those of Nb₂O₅, SrTa₂O₆, LaLuO₃ and a bismuth borate.", "electronic_dielectric_constant": 2.53, "static_dielectric_constant": 5.99, "mean_born_charges_e": {"O": -1.69, "Si": 3.2, "Zn": 2.03}}, "run_times": ["r²SCAN+rVV10 relaxation, perturbation theory with a field and Allen–Feldman sums in our DFT code (98 atoms): 470 s on 16 vCPUs (AMD EPYC)."]}